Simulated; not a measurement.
{"step": "CCN* → CN* + C*", "face": "θ-CuAl₂(001)", "about": "Part of a survey of atoms and small clusters of C, B, Si and P, some with N or O, which a precursor or co-reactant might leave in the thermal atomic layer deposition of CuAl2 on itself. The slab was cut from the crystal at rev-vdW-DF2's lattice (a = 6.044, c = 4.870 Å), and is 7.1 Å thick, with its lowest 55% of atoms held and Al outermost. In rev-vdW-DF2 it had the lowest surface energy of 29 endings of 9 low-index faces that aren't polar, each in its smallest cell, at chemical potentials midway between those of the film's equilibria with its two neighbouring solids. In rev-vdW-DF2's tests of this slab with Cl, CO and an adatom, a finer k-mesh than the energies' moved an energy of adsorption by up to 0.07 eV (5.8%), a wider cell (where the site was the same) by 0.02 eV (1.8%), and more held layers by 0.10 eV (8.0%), where the percentages are of those energies' mean size. The film is taken to be this form of the crystal, though it may grow in another, or be amorphous.", "method": "Plane-wave PAW DFT in our DFT code. rev-vdW-DF2 made the structures and vibrations, from starts that learned potentials proposed, and r²SCAN+rVV10, optB88-vdW and RPBE are single points on those structures. optB88-vdW is close kin to rev-vdW-DF2, so their agreement shows little, and RPBE has no dispersion, so it binds large fragments too weakly. A star marks what is adsorbed. Each fragment is alone in its cell on a clean face, where a film that grows is crowded and rough. Energies are electronic, with no zero-point energy unless they say so. The slab is Al64Cu24, with its lowest 48 atoms held, in a cell of 1.46 nm² by 22.5 Å, with a dipole correction. Its k-mesh is 3×3 for structures and 3×3 for energies, which are extrapolated from a Gaussian smearing of 0.2 eV. Each energy had a search for lower electronic states. rev-vdW-DF2's also tested for a magnet, and the other methods have spin only where it found one. Wavenumbers are with the slab held still, so by the reduced mass the stretch of a bond to one of its atoms is too low, by up to about half where that atom is much the lighter. Reactants and products are each at their lowest found, and apart, from runs that aren't among those timed here. Atoms count as bonded within 1.22 times the sum of their covalent radii plus 0.1 Å, and hollows of different stacking aren't told apart.", "search": "The learned potential PET-MAD began 18 scans and 40 guesses with the bonds half made, and refined the lowest, which it also tried at 24 other places. Another learned potential climbed from 32 copies of the lowest tops. DFT tried 4 of the lowest paths, and a lower one may exist. Moves between sites and conformers are taken to be faster than the step. One calculator jumped between all these structures, which is the likely cause of any warning on its trajectory's energy.", "known_errors": ["Against 15 barriers of small molecules on Ru, Rh, Ir and NiAl, derived from measurements (three are those of functionals that match molecular beams, one of them RPBE), the mean absolute error was 0.41 eV (46% of the mean size) in rev-vdW-DF2, 0.50 (55%) in r²SCAN+rVV10, 0.35 (39%) in optB88-vdW and 0.16 (18%) in RPBE. On average rev-vdW-DF2 put the 7 from the gas 0.56 eV (77%) too low, the 5 splittings on the surface 0.29 eV (31%) too low and the 3 recombinations 0.28 eV (22%) too high. In rev-vdW-DF2, 29 differences between them of over 0.2 eV (0.87 on average) were 58% off, and 86% had the right sign. So rev-vdW-DF2 missed our pass mark (0.2 eV and 25%, with differences under 50% off and 85% right in sign). RPBE met it. Trends between faces are barely tested. No measured case had a halogen, a precursor or a large ligand, or was on Mo or a silicide.", "No measured case had B, Si, P, a bare cluster or a C–C scission, and the error in an energy of formation grows with each atom.", "A random 162 steps were searched again on PET-MAD alone, about three times as hard and from another seed. In rev-vdW-DF2 its top was over 0.1 eV lower (about 14% of a typical barrier) in 24, and that much higher in 11. Only 10 of the lower ones were converged saddles that lead to the products, and those were at most 0.5 eV lower.", "As a test of the program alone, VASP made r²SCAN+rVV10 single points on the same structures for 1099 steps of smaller fragments without spin. Its barriers differed from our DFT code's by a mean 0.004 eV (0.6% of their mean size), and by at most 0.03."], "outcome": "The top is a saddle that was converged on DFT's forces, with a negative curvature along its mode. DFT relaxations from its two sides gave the structures before and after it. Those could stop at 0.05 eV/Å, so either may be a shelf and no true minimum.", "top_above_the_reactants_eV": {"rev-vdW-DF2": 1.97, "r²SCAN+rVV10": 2.04, "optB88-vdW": 1.95, "RPBE": 2.12, "range": "0.17 eV, 8% of their mean size (0.09 eV without RPBE)"}, "reaction_energy_eV": {"rev-vdW-DF2": 0.94, "r²SCAN+rVV10": 0.87, "optB88-vdW": 0.85, "RPBE": 0.88, "range": "0.09 eV, 10% of their mean size (0.09 eV without RPBE)", "signs": "agree"}, "rates": {"about": "By transition-state theory, at kT/h over the highest in free energy of the top and the two sides, with no tunnelling, diffusion or count of equivalent paths. Where two fragments meet, a constant is per site, and is to be multiplied by both coverages. The adsorbate's atoms vibrate harmonically on a rigid slab, with imaginary modes and those under 50 cm⁻¹ raised to that, which understates the entropy of what is loosely bound.", "°C": [200, 300, 400], "forward": {"rev-vdW-DF2_zero_point_change_to_the_top_eV": -0.09, "rev-vdW-DF2_prefactor_over_the_top_at_300_°C_per_s": "6.8e+12", "log10_rate_constant_per_s": {"rev-vdW-DF2": [-7.2, -3.7, -1.2], "r²SCAN+rVV10": [-8.1, -4.4, -1.7], "optB88-vdW": [-7.0, -3.5, -1.0], "RPBE": [-8.9, -5.0, -2.3], "range": [1.9, 1.5, 1.3], "range_without_RPBE": [1.1, 0.9, 0.7]}}, "backward": {"rev-vdW-DF2_zero_point_change_to_the_top_eV": -0.03, "rev-vdW-DF2_prefactor_over_the_top_at_300_°C_per_s": "2.7e+12", "log10_rate_constant_per_s": {"rev-vdW-DF2": [1.7, 3.6, 4.9], "r²SCAN+rVV10": [0.2, 2.4, 3.9], "optB88-vdW": [1.0, 3.0, 4.4], "RPBE": [-0.6, 1.7, 3.3], "range": [2.3, 1.9, 1.6], "range_without_RPBE": [1.5, 1.2, 1.0]}}}, "in_rev-vdW-DF2": {"apart": {"CCN*": "C to 3 Al; N to 1 Al", "C*": "C to 4 Al and 1 Cu", "CN*": "C to 1 Al; N to 1 Al"}, "along_the_path": {"before": {"eV_against_the_top_on_the_structures_mesh": -1.29, "parting_C1–C2_Å": 1.43, "bonded": "C to 2 Al and 1 Cu (×2); N to 2 Al"}, "top": {"eV_against_the_top_on_the_structures_mesh": 0.0, "parting_C1–C2_Å": 2.37, "bonded": "C to 3 Al and 1 Cu; C to 2 Al; N to 2 Al"}, "after": {"eV_against_the_top_on_the_structures_mesh": -1.21, "parting_C1–C2_Å": 3.23, "bonded": "C to 4 Al and 1 Cu; C to 2 Al; N to 2 Al"}}, "at_the_top": {"bonds_to_the_slab_Å": {"C1–Cu(s)": [2.0], "C1–Al(s)": [2.03, 2.03, 2.03], "C2–Al(s)": [2.02, 2.37], "N3–Al(s)": [2.0, 2.04]}, "own_bonds_Å": {"C2–N3": 1.25}, "bader_charge_e": -3.65, "bader_charges_e": {"C1": -2.15, "C2": 0.24, "N3": -1.75}, "work_function_eV": {"clean": 4.06, "with_it": 4.12}, "d_band_centre_of_the_bonded_atoms_when_clean_eV": -3.8, "largest_move_of_a_slab_atom_Å": 0.76, "wavenumbers_cm-1": "75i 231 321 343 388 427 455 565 1544", "structure_Å": "C1 0.00 0.00 0.82; C2 -1.97 1.21 1.34; N3 -2.95 0.44 1.28; Cu(s) -0.22 0.40 -1.14; Al(s) -1.74 -0.97 0.45; Al(s) 0.98 -1.68 0.26; Al(s) 1.58 1.22 0.45; Al(s) -1.10 2.56 0.12; Al(s) -4.16 1.27 -0.08"}}, "notes_on_the_results": {"doubts": ["CN* moves an atom of the slab by 0.77 Å, so it doesn't simply lie on the face as that was cut.", "The top moves an atom of the slab by 0.76 Å, so it doesn't simply lie on the face as that was cut.", "The minimum just after the top lies 0.23 eV below the products apart, so the way back from there is that much higher."]}, "run_times": ["a search for a fragment's poses with the learned potential PET-MAD (91 atoms): 351 s on 16 vCPUs (Intel Xeon).", "a search for a step's saddles with the learned potential PET-MAD (91 atoms): 512 s on 16 vCPUs (AMD EPYC).", "rev-vdW-DF2 search for a saddle and its ends in our DFT code, with the learned potential PET-MAD choosing the steps, 2 runs (91 atoms): 1,348 to 4,433 s each on 16 vCPUs (Intel Xeon).", "rev-vdW-DF2 relaxation of a slab in our DFT code (88 atoms): 45 s on 16 vCPUs (AMD EPYC).", "rev-vdW-DF2 single point on a slab in our DFT code, with a search for lower electronic states, 3 runs (88 to 91 atoms): 23 to 264 s each on 16 vCPUs (AMD EPYC).", "r²SCAN+rVV10 single point on a slab in our DFT code, with a search for lower electronic states, 2 runs (88 to 91 atoms): 96 to 137 s each on 16 vCPUs (AMD EPYC).", "optB88-vdW single point on a slab in our DFT code, with a search for lower electronic states, 2 runs (88 to 91 atoms): 29 to 60 s each on 16 vCPUs (AMD EPYC).", "RPBE single point on a slab in our DFT code, with a search for lower electronic states, 2 runs (88 to 91 atoms): 28 to 113 s each on 16 vCPUs (AMD EPYC, Intel Xeon).", "searches for saddles and their ends with a learned potential, and not DFT (91 atoms): 26 s on one shared H100.", "rev-vdW-DF2 force constants of an adsorbate by finite differences in our DFT code (91 atoms): 1,471 s on 16 vCPUs (Intel Xeon)."]}